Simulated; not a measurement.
{"formula": "Cs2NaMnF6", "space_group": "I4/mmm", "property": "infrared spectrum", "method": {"name": "r²SCAN+U (U = 1.7 eV on Mn), from the harmonic vibrations at Γ and the Born charges, with those charges from Berry phases, and with the electronic permittivity in HSE06", "program": "dft", "known_error": "In our tests of r²SCAN on 200 measured infrared and Raman lines of 41 crystals, half of the frequencies were within 1.6% and nine in ten within 7%, soft ones worst, but no intensity was compared with a measurement; none of those tests was on a magnet."}, "notes": ["In our tests HSE06's electronic permittivity was 5% below the measured one in MnO, and 7 to 25% below PBEsol+U's in four oxides.", "By symmetry, the optical modes are 2A1g + 2B1g + B2g + 3Eg, seen in Raman spectra alone; 4A2u + 5Eu, seen in infrared spectra alone; and A2g + B1u, seen in neither.", "Only a few kinds of bond are examined in naming a mode's motion, so it may also stretch others.", "The lines are at their harmonic, transverse frequencies. Stability away from Γ wasn't calculated. Intensities are areas, averaged over directions and for a mole of the formula as it's written. A relative one has the largest as 100, and is null where symmetry forbids the line. Brackets give the direction of the field that is absorbed. Only the main shares of the kinetic energy are given.", "The remaining notes are on the crystal's structure and ground state.", "In our tests on five chlorides and bromides, the gap in r²SCAN with a U was up to 1.5 eV too narrow. We have tested no fluoride, whose gap may be several eV too narrow.", "r²SCAN+U can choose the wrong magnetic order, or give one to a crystal that really has none.", "With a U, an order of the d orbitals can distort a crystal far more than it really does."], "caution": "The crystal's structure or ground state is in some doubt; see the notes after the results.", "values": {"infrared_active_lines": 9, "strongest_line_cm-1": 526, "its_intensity_km_per_mol": 787, "total_intensity_km_per_mol": 2004, "highest_polar_longitudinal_frequency_cm-1": 579, "lines": [{"frequency_cm-1": 80, "symmetry": "B1g", "relative_intensity": null, "raman_active": true, "kinetic_energy": "Cs 100%"}, {"frequency_cm-1": 81, "symmetry": "Eg", "relative_intensity": null, "raman_active": true, "kinetic_energy": "Cs 99%"}, {"frequency_cm-1": 112, "symmetry": "Eu (⊥ c)", "relative_intensity": 16, "raman_active": false, "kinetic_energy": "Cs 42%, F 33%, Mn 20%"}, {"frequency_cm-1": 115, "symmetry": "A2u (∥ c)", "relative_intensity": 7, "raman_active": false, "kinetic_energy": "Cs 42%, F 33%, Mn 18%"}, {"frequency_cm-1": 123, "symmetry": "A2g", "relative_intensity": null, "raman_active": false, "kinetic_energy": "F 100%", "motion": "turns MnF₆ groups"}, {"frequency_cm-1": 131, "symmetry": "Eg", "relative_intensity": null, "raman_active": true, "kinetic_energy": "F 100%", "motion": "turns MnF₆ groups"}, {"frequency_cm-1": 145, "symmetry": "Eu (⊥ c)", "relative_intensity": 36, "raman_active": false, "kinetic_energy": "Na 89%"}, {"frequency_cm-1": 183, "symmetry": "Eu (⊥ c)", "relative_intensity": 13, "raman_active": false, "kinetic_energy": "F 97%", "motion": "bends MnF₆ groups"}, {"frequency_cm-1": 197, "symmetry": "B1u", "relative_intensity": null, "raman_active": false, "kinetic_energy": "F 100%", "motion": "bends MnF₆ groups"}, {"frequency_cm-1": 199, "symmetry": "A2u (∥ c)", "relative_intensity": 18, "raman_active": false, "kinetic_energy": "Na 83%, F 16%"}, {"frequency_cm-1": 227, "symmetry": "Eg", "relative_intensity": null, "raman_active": true, "kinetic_energy": "F 99%", "motion": "bends MnF₆ groups"}, {"frequency_cm-1": 248, "symmetry": "B2g", "relative_intensity": null, "raman_active": true, "kinetic_energy": "F 100%", "motion": "stretches Mn–F antisymmetrically"}, {"frequency_cm-1": 274, "symmetry": "Eu (⊥ c)", "relative_intensity": 16, "raman_active": false, "kinetic_energy": "F 82%, Mn 18%", "motion": "bends MnF₆ groups"}, {"frequency_cm-1": 275, "symmetry": "A1g", "relative_intensity": null, "raman_active": true, "kinetic_energy": "F 100%", "motion": "stretches Mn–F antisymmetrically"}, {"frequency_cm-1": 276, "symmetry": "B1g", "relative_intensity": null, "raman_active": true, "kinetic_energy": "F 100%", "motion": "bends MnF₆ groups"}, {"frequency_cm-1": 280, "symmetry": "A2u (∥ c)", "relative_intensity": 23, "raman_active": false, "kinetic_energy": "Mn 52%, F 44%", "motion": "bends MnF₆ groups"}, {"frequency_cm-1": 299, "symmetry": "A2u (∥ c)", "relative_intensity": 27, "raman_active": false, "kinetic_energy": "F 82%, Mn 17%", "motion": "stretches Mn–F antisymmetrically"}, {"frequency_cm-1": 506, "symmetry": "A1g", "relative_intensity": null, "raman_active": true, "kinetic_energy": "F 100%", "motion": "stretches Mn–F symmetrically"}, {"frequency_cm-1": 526, "symmetry": "Eu (⊥ c)", "relative_intensity": 100, "raman_active": false, "kinetic_energy": "F 54%, Mn 46%", "motion": "stretches Mn–F antisymmetrically"}]}, "structure": {"cell": {"a": 6.114, "c": 8.894}, "sites": [["Cs", "4d", 0, 0.5, 0.25], ["Na", "2a", 0, 0, 0], ["Mn", "2b", 0, 0, 0.5], ["F", "4e", 0, 0, 0.26], ["F", "8h", 0.2824, 0.2824, 0]], "relaxed_in": "r²SCAN+U (U = 1.7 eV on Mn)", "starting_structure": "a calculated one from the Materials Project"}, "ground_state": {"method": "r²SCAN+U", "program": "dft", "energy_above_hull_meV_per_atom": 0, "magnetic_order": "ferromagnetic", "kind_of_order_is_decided_in_this_method": false}, "notes_on_the_results": {"notes": ["The Born charges, as means over directions and each element's atoms, are 1.36 for Cs, 1.26 for Na, 2.87 for Mn and −1.14 for F. A line's dipole needn't follow from the mean Born charges, since their principal values run from −1.57 to −0.83 for F.", "The remaining notes are on the crystal's structure and ground state.", "The crystal's relaxation began in space group Fm-3m with 10 atoms in the primitive cell, and didn't keep that symmetry.", "The magnetic order is undecided, since the lowest states are too close to rank with confidence.", "The gap depends on the order: in r²SCAN+U and on the same k-points, another state, with opposed spins and no net moment, has a gap that is 0.15 eV wider."]}, "run_times": {"this_property": ["r²SCAN+U finite-difference Γ-point phonons with their ground state (10 atoms, 5×5×5 k-mesh, spin-polarised): 1.7 min on 16 vCPUs (Intel Xeon).", "r²SCAN+U single point with Berry-phase polarisation, 12 runs (10 atoms, 5×5×5 k-mesh, spin-polarised): 13 to 42 s each on 4 vCPUs (Intel Xeon), summing to 5.4 min.", "r²SCAN+U single point with Berry-phase polarisation (10 atoms, 5×5×5 k-mesh, spin-polarised): 7 s on 16 vCPUs (AMD EPYC).", "HSE06 single point (10 atoms, 3×3×3 k-mesh, spin-polarised): 18 s on 16 vCPUs (AMD EPYC).", "HSE06 DFPT permittivity and Born charges with their ground state (10 atoms, 3×3×3 k-mesh, further k-points of its own for the field's response, spin-polarised): 2.0 min on 16 vCPUs (Intel Xeon).", "Together these used 87 vCPU-minutes."]}}